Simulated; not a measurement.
{"formula": "MgWO4", "space_group": "P2/c", "property": "point defect", "of": {"defect": "F on O's site", "site": ["O", "4g", 0.284, 0.3926, 0.0633]}, "method": {"name": "r²SCAN supercell at one k-point, searched from several starting structures in PBEsol, corrected for its size, and set against HSE06's band edges", "program": "VASP 6.6.1, with our DFT code for the band edges and the permittivity, and pydefect 0.10.1 for the correction", "known_error": "Twenty donors' levels were 0.15 eV from measured ones on average, but the seven deeper than 0.1 eV were 0.4 off and the worst 1.4; formation energies were 0.5 eV off for Schottky and Frenkel pairs, nearly all in halides, and a like calculation of neutral oxygen vacancies was 0.8 eV off."}, "notes": ["Charges from +1 to −1 were calculated, in a supercell of 96 atoms whose images lie 11.0 Å apart. There, at one mean-value k-point, away from Γ, VASP relaxed nine defect structures with PBEsol, and then, with r²SCAN, the best at each charge that the defect held. A relaxation stops, often at its first step in the second functional, once it is predicted to gain under 4 meV more in the first or 8 meV in the second, and that gain is counted. One that runs out of steps may have up to 50 meV left. The size correction (after Kumagai and Oba) uses a static permittivity of 10.9 to 18.2 by axis. Of two sites it is on the one that is lowest at a charge of +1, by 0.10 eV in PBEsol. Its other charges were started only there, and on another site its levels may differ.", "Only the nearest neighbours are listed, so longer bonds may be left out. In such a compound of W, HSE06's gap may be too wide as well as too narrow, and the levels' depths err with it. The edges' error also passes into the formation energies of charged states, and of those with a shallow or localised carrier.", "The remaining notes are on the crystal's structure and ground state.", "In a wide-gap oxide of Ti, V, Nb, Ta, Mo or W, the gap in r²SCAN is typically 0 to 15% below the measured edge of absorption, by our tests."], "caution": "Some of these results are doubtful; see the notes after them.", "values": {"host_band_gap_eV": 4.85, "stable_charges": [1, 0], "further_charges_may_be_stable": true, "transition_levels": [{"charges": "+1/0", "above_valence_band_eV": 3.63, "below_conduction_band_eV": 1.21, "kind": "electron localised at the defect"}], "formation_energy_with_fermi_level_at_valence_band_top_eV": {"+1": -2.89, "0": 0.75}, "formation_energy_with_fermi_level_in_mid_gap_eV": -0.46, "growth_for_these_energies": {"favours_the_defect": "most", "chemical_potentials_from_elements_at_0_K_eV": {"F": -4.07, "O": -3.12}, "in_equilibrium_with": ["solid MgF₂ from the Materials Project", "solid WO₂ from the Materials Project"]}, "unpaired_electrons": {"+1": 0, "0": 1}, "capture_of_a_carrier": {"charge_before": 0, "captures": "hole", "zero_phonon_line_eV": 3.64, "relaxation_energy_eV": 0.94, "mean_phonon_energy_meV": 84, "huang_rhys_factor": 11.3, "classical_barrier_to_nonradiative_capture_eV": 1.92, "emission_peak_if_radiative_eV": 2.69, "emission_width_at_300_K_eV": 0.69}}, "structure": {"cell": {"a": 4.685, "b": 5.687, "c": 4.923, "beta": 90.5}, "sites": [["Mg", "2e", 0, 0.1713, 0.25], ["W", "2f", 0.5, 0.6827, 0.25], ["O", "4g", 0.243, 0.1229, 0.5995], ["O", "4g", 0.284, 0.3926, 0.0633]], "relaxed_in": "r²SCAN", "starting_structure": "a measured one from the Crystallography Open Database"}, "ground_state": {"method": "r²SCAN", "program": "our DFT code", "energy_above_hull_meV_per_atom": 0, "magnetic_order": "none"}, "notes_on_the_results": {"notes": ["Aligned by the mean electrostatic potential, HSE06's valence-band top lies 0.75 eV below r²SCAN's, and its conduction-band bottom 0.42 eV above r²SCAN's, whose gap is 3.67 eV with the supercell's settings. These values leave out spin–orbit coupling, which narrows the ground state's gap by 0.02 eV. Unless it is said below, a deep level stays put while those edges move, so its depth changes by that edge's shift.", "At the level (+1/0) the electron is localised on a single W (one with 1 F and 5 O neighbours). Its energy is taken from the orbital that it fills, in the distorted cell with that orbital empty, since r²SCAN would spread it out, and moves with the conduction-band bottom from r²SCAN to HSE06. It isn't known whether the defect can turn negative, since no starting structure put a second electron into the first one's distortion.", "At a charge of +1, it has 1 Mg at 2.04 Å, 2 W at 2.11 to 2.33 Å and 1 O at 2.48 Å, where O had 2 W at 1.90 to 2.14 Å, 1 Mg at 2.05 Å and 1 O at 2.45 Å. At a charge of 0 the defect has the localised electron. 73% of its orbital is on one W, with 11% on one O nearby. The W's 5 bonds to O, of 1.78 to 2.09 Å, lengthen by between 0.00 and 0.08 Å, and its bond to F, of 2.11 Å, lengthens by 0.07 Å.", "At a charge of 0 the defect can capture a hole from the valence-band top, which frees 3.64 eV. The atoms then move, by 1.7 amu^½ Å in mass-weighted distance, and give 0.94 eV to phonons, so the emission peaks at 2.69 eV. Of that relaxation, 0.31 eV is the correction for the cell's size, mostly for the ions' polarisation beyond it. The motion and its forces are only those within the cell. By the forces that set off that motion, the phonons' mean energy is 84 meV, and so the Huang–Rhys factor is 11. That makes the band 0.66 eV wide at half its height in the cold, and 0.69 eV at 300 K. The two states' parabolas cross 1.9 eV up, which is the classical barrier to capture without light. Any error in HSE06's gap passes into these energies. Stiff modes rule the phonons' mean energy, so the Huang–Rhys factor is a lower bound. The hole is taken from its band's edge, though by this method it first traps itself in this crystal, by 0.71 eV, which would lower the zero-phonon line by as much. In our tests in GaN, this method's emission peaks were 0.15 to 0.9 eV too low.", "At a charge of −1 the extra electrons spread widely from each of the search's usual starting structures that settled in PBEsol, whose conduction band lies too low. A DX centre isn't ruled out.", "By this method an electron also traps itself in the perfect crystal, by 0.39 eV, so no more than the rest of its depth binds it to the defect.", "F₂ and O₂ are taken as no richer than at 1000 K and 1 bar, and all else is at 0 K. With the Fermi level less than 2.89 eV above the valence-band top its energy is below zero, so it would form until it had pushed the Fermi level back.", "The remaining notes are on the crystal's structure and ground state.", "Only estimates put some other structures of this formula higher, so one may still be lower. They rest partly on a stored DFT result in our DFT code's r²SCAN, and partly on a structure that a learned potential relaxed, and DFT didn't."]}, "run_times": {"this_property": ["Our DFT code, r²SCAN single point (12 atoms, 72 k-points): 5 s on 4 vCPUs (AMD EPYC).", "Our DFT code, HSE06 single point with band energies (12 atoms, 48 k-points, bands at 4 k-points): 36 s on 16 vCPUs (AMD EPYC).", "Our DFT code, r²SCAN single point with band energies (12 atoms, 160 k-points, bands at 4 k-points): 8 s on 4 vCPUs (AMD EPYC).", "Our DFT code, r²SCAN DFPT Γ-point phonons, permittivity and Born charges with their ground state (12 atoms, 72 k-points, further k-points of its own for the field's response): 18 s on 16 vCPUs (AMD EPYC).", "pydefect, finite-size charge corrections, 14 runs: 2 to 4 s each on 4 vCPUs (AMD EPYC), summing to 35 s.", "Its runs, timed or not, include those on the perfect crystal, and any on an element, but not those behind its hull of competing phases."]}}